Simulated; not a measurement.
{"material": "monolayer SnS₂ on Ti(10-10)", "family": "contacts to monolayer semiconductors", "design": {"channel": "SnS2", "contact": "Ti", "face": "(10-10)"}, "system": "monolayer SnS₂ on Ti(10-10)", "channel": "SnS₂", "contact": "Ti", "contact_structure": "hcp", "contact_face": "(10-10)", "method": "One unstrained sheet on a slab of the contact, relaxed in r²SCAN+rVV10 by our DFT code, with 0.1 eV of Gaussian smearing, from a structure that the learned potential PET-MAD had chosen and relaxed. The free sheet's HSE06 band edges, with spin–orbit shifts from r²SCAN in VASP, are placed by the electrostatic potential at the sheet's innermost atoms. The values are the cells' weighted mean.", "check_against_measurements": {"summary": "Against published spectra of 18 monolayers on clean conductors (such as those of Bruix et al.), hole barriers were 0.20 eV off (root mean square, and 0.64 at worst), and the change from one channel to another 0.13 eV off, while three monolayer transistors' electron barriers (Xing et al. and Liu et al.) were 0.16 to 0.63 eV under the calculated ones. The change from one contact to another is much less sure: in those spectra it was 0.23 eV off, no better than predicting no change (0.20), and in devices, mostly of thicker flakes that were calculated as one sheet, it was 0.34 eV off against 0.42, a gain that rests on one laboratory's series, with only 5 of 14 large calculated changes measured at half their size or more. One more measured contact gave no result, as its relaxation didn't settle. A later comparison, with one spectrum each of MoSSe, WSSe, PtTe₂, phosphorene, arsenene and PbI₂ (such as that of Sakano et al.), was worse: their hole barriers were 0.38 eV off (0.73 for phosphorene), and a change of channel 0.41 eV, against 0.73 for predicting none. Beyond those, only the dichalcogenides of Mo and W, PtSe₂, InSe and GaSe were compared. The other properties, the metallic compounds and most of the other contacts weren't.", "properties": {"electron barrier": {"bar": "missed, with an error of 0.23 eV in a change of contact in spectra, against 0.20 for predicting no change, though it met the bar in devices and, over all the spectra, for a change of channel", "least_change_taken_as_resolved": "0.45 eV"}, "hole barrier": {"bar": "missed, with an error of 0.23 eV in a change of contact in spectra, against 0.20 for predicting no change, though it met the bar in devices and, over all the spectra, for a change of channel", "least_change_taken_as_resolved": "0.45 eV"}}, "failed": {"a barrier's change between two contacts, against spectra": "an error in a change of 0.23 eV, against a bar of 0.40 and 0.20 for predicting no change, though it beat that against devices"}}, "limits": "This is an ideal, clean and static contact to an undoped sheet, unlike a metal that is evaporated straight onto one. The free sheet's edges are moved rigidly, which leaves out the contact's screening of the gap and the mixing of their states. Barriers read from transistors can be far lower. Only pure Fe, Co and Ni have spin, and no charge density wave is looked for, though a contact's free top layer can relax into one. The sheet can shift one thin slab's work function by up to about 0.3 eV.", "caution": "Some of these results are doubtful; see the notes after them.", "definitions": "The electron barrier is the sheet's conduction edge less the Fermi level, and the hole barrier the Fermi level less its valence edge. The spacing is between the two facing planes of atoms. The work of separation parts the two without letting either relax.", "free_sheet": {"structure": "1T", "lattice_A": [3.655, 3.655], "ionisation_energy_eV": 7.399, "electron_affinity_eV": 4.935}, "values": {"electron_barrier_eV": 0.016, "hole_barrier_eV": 2.447, "work_function_of_slab_underside_eV": 3.847, "vacuum_level_change_on_adding_sheet_eV": 1.196, "rigid_work_of_separation_J_per_m2": 10.349, "spacing_between_outer_planes_A": 0.809}, "cells": [{"contact_thickness": "8 planes", "contact_strains": [0.0092, -0.0325], "area_A2": 92.56, "weight": 0.5, "values": {"electron_barrier_eV": 0.017, "hole_barrier_eV": 2.446, "work_function_of_slab_underside_eV": 3.834, "vacuum_level_change_on_adding_sheet_eV": 1.21, "rigid_work_of_separation_J_per_m2": 10.352, "spacing_between_outer_planes_A": 0.809}, "largest_force_eV_per_A": 0.031, "structure_from_learned_potential": {"cell_A": [[-1.828, 9.496, 0.0], [-9.138, -3.165, 0.0], [0.0, 0.0, 29.231]], "symbols": ["Sn", "S", "S", "Sn", "S", "S", "Sn", "S", "S", "Sn", "S", "S", "Sn", "S", "S", "Sn", "S", "S", "Sn", "S", "S", "Sn", "S", "S", "Ti", "Ti", "Ti", "Ti", "Ti", "Ti", "Ti", "Ti", "Ti", "Ti", "Ti", "Ti", "Ti", "Ti", "Ti", "Ti", "Ti", "Ti", "Ti", "Ti", "Ti", "Ti", "Ti", "Ti", "Ti", "Ti", "Ti", "Ti", "Ti", "Ti", "Ti", "Ti", "Ti", "Ti", "Ti", "Ti", "Ti", "Ti", "Ti", "Ti", "Ti", "Ti", "Ti", "Ti", "Ti", "Ti", "Ti", "Ti", "Ti", "Ti", "Ti", "Ti", "Ti", "Ti", "Ti", "Ti"], "positions_A": [[-8.381, 0.046, 20.555], [-8.239, 2.04, 22.169], [-5.493, 1.159, 15.74], [-10.117, 3.16, 20.829], [-10.081, 5.325, 22.219], [-7.409, 4.016, 15.56], [-4.559, 0.069, 20.371], [-4.626, 2.018, 22.067], [-2.376, 1.184, 17.158], [-6.472, 3.021, 20.576], [-6.453, 5.256, 21.834], [-4.704, 4.164, 17.082], [-8.396, 6.175, 20.425], [-8.217, 8.392, 21.702], [-6.487, 7.233, 17.722], [-0.834, 0.004, 20.607], [-0.904, 2.053, 22.131], [1.583, 0.669, 16.469], [-2.748, 3.153, 20.73], [-2.85, 5.248, 22.231], [-0.806, 4.844, 16.842], [-4.501, 6.243, 20.496], [-4.637, 8.435, 21.838], [-2.603, 7.561, 17.076], [-0.57, 0.192, 15.877], [-1.622, 2.83, 15.674], [-5.734, -1.123, 15.948], [-3.117, 5.351, 16.042], [-7.798, 1.545, 15.758], [-5.801, 6.053, 15.723], [-9.723, 4.01, 15.925], [-3.478, 7.61, 14.662], [-2.89, -1.093, 17.024], [-8.239, 6.099, 14.495], [-3.36, 0.626, 14.795], [-8.229, -0.9, 14.551], [-5.204, 3.306, 14.882], [-10.18, 1.863, 14.35], [-10.052, 5.2, 13.25], [-0.914, 1.13, 13.25], [-4.569, -1.583, 13.25], [-2.741, 3.392, 13.25], [-6.397, 0.678, 13.25], [-4.569, 5.653, 13.25], [-8.224, 2.939, 13.25], [-1.828, 5.879, 12.045], [-3.655, 8.14, 12.045], [-7.31, 5.427, 12.045], [-3.655, 0.904, 12.045], [-7.31, -1.809, 12.045], [-5.483, 3.166, 12.045], [-9.138, 0.452, 12.045], [-9.138, 4.07, 10.532], [0.0, 0.0, 10.532], [-5.483, 6.783, 10.532], [-1.828, 2.261, 10.532], [-5.483, -0.452, 10.532], [-3.655, 4.522, 10.532], [-7.31, 1.809, 10.532], [-10.052, 1.583, 9.469], [-2.741, 7.009, 9.469], [-6.397, 4.296, 9.469], [-2.741, -0.226, 9.469], [-8.224, 6.557, 9.469], [-4.569, 2.035, 9.469], [-8.224, -0.678, 9.469], [-8.224, 2.939, 7.974], [-10.052, 5.2, 7.974], [-4.569, 5.653, 7.974], [-0.914, 1.13, 7.974], [-4.569, -1.583, 7.974], [-2.741, 3.392, 7.974], [-6.397, 0.678, 7.974], [-9.138, 0.452, 7.0], [-1.828, 5.879, 7.0], [-5.483, 3.166, 7.0], [-3.655, 8.14, 7.0], [-7.31, 5.427, 7.0], [-3.655, 0.904, 7.0], [-7.31, -1.809, 7.0]]}, "structure_after_dft": {"cell_A": [[-1.828, 9.496, 0.0], [-9.138, -3.165, 0.0], [0.0, 0.0, 29.231]], "symbols": ["Sn", "S", "S", "Sn", "S", "S", "Sn", "S", "S", "Sn", "S", "S", "Sn", "S", "S", "Sn", "S", "S", "Sn", "S", "S", "Sn", "S", "S", "Ti", "Ti", "Ti", "Ti", "Ti", "Ti", "Ti", "Ti", "Ti", "Ti", "Ti", "Ti", "Ti", "Ti", "Ti", "Ti", "Ti", "Ti", "Ti", "Ti", "Ti", "Ti", "Ti", "Ti", "Ti", "Ti", "Ti", "Ti", "Ti", "Ti", "Ti", "Ti", "Ti", "Ti", "Ti", "Ti", "Ti", "Ti", "Ti", "Ti", "Ti", "Ti", "Ti", "Ti", "Ti", "Ti", "Ti", "Ti", "Ti", "Ti", "Ti", "Ti", "Ti", "Ti", "Ti", "Ti"], "positions_A": [[-8.352, -0.177, 19.75], [-8.14, 1.904, 21.258], [-5.591, 1.08, 15.771], [-10.144, 3.115, 20.216], [-10.057, 5.159, 21.761], [-7.375, 4.151, 15.72], [-4.34, -0.249, 20.126], [-4.663, 2.039, 21.088], [-2.477, 1.042, 17.302], [-6.506, 2.896, 19.486], [-6.464, 4.999, 20.987], [-4.256, 4.132, 17.036], [-8.459, 6.022, 19.692], [-8.243, 8.208, 21.061], [-6.417, 6.858, 17.87], [-1.031, -0.256, 20.465], [-0.893, 2.017, 21.511], [1.628, 1.114, 16.603], [-2.638, 3.208, 19.971], [-2.782, 5.116, 21.736], [-0.828, 4.899, 16.952], [-4.443, 6.365, 20.294], [-4.71, 8.306, 22.011], [-2.578, 7.608, 16.96], [-0.523, 0.318, 16.08], [-2.169, 2.976, 16.142], [-5.316, -1.212, 16.145], [-2.942, 5.527, 15.583], [-7.737, 1.845, 16.138], [-5.678, 5.947, 15.797], [-9.733, 3.937, 15.888], [-3.856, 7.889, 14.786], [-2.715, -1.178, 17.922], [-8.28, 6.223, 14.682], [-3.397, 0.683, 14.96], [-8.22, -0.767, 14.677], [-5.168, 3.261, 14.952], [-9.873, 1.474, 14.486], [-10.052, 5.2, 13.321], [-0.914, 1.13, 13.321], [-4.569, -1.583, 13.321], [-2.741, 3.392, 13.321], [-6.397, 0.678, 13.321], [-4.569, 5.653, 13.321], [-8.224, 2.939, 13.321], [-1.828, 5.879, 12.187], [-3.655, 8.14, 12.187], [-7.31, 5.427, 12.187], [-3.655, 0.904, 12.187], [-7.31, -1.809, 12.187], [-5.483, 3.166, 12.187], [-9.138, 0.452, 12.187], [-9.138, 4.07, 10.683], [0.0, 0.0, 10.683], [-5.483, 6.783, 10.683], [-1.828, 2.261, 10.683], [-5.483, -0.452, 10.683], [-3.655, 4.522, 10.683], [-7.31, 1.809, 10.683], [-10.052, 1.583, 9.643], [-2.741, 7.009, 9.643], [-6.397, 4.296, 9.643], [-2.741, -0.226, 9.643], [-8.224, 6.557, 9.643], [-4.569, 2.035, 9.643], [-8.224, -0.678, 9.643], [-8.224, 2.939, 8.131], [-10.052, 5.2, 8.131], [-4.569, 5.653, 8.131], [-0.914, 1.13, 8.131], [-4.569, -1.583, 8.131], [-2.741, 3.392, 8.131], [-6.397, 0.678, 8.131], [-9.138, 0.452, 7.198], [-1.828, 5.879, 7.198], [-5.483, 3.166, 7.198], [-3.655, 8.14, 7.198], [-7.31, 5.427, 7.198], [-3.655, 0.904, 7.198], [-7.31, -1.809, 7.198]]}}, {"contact_thickness": "10 planes", "contact_strains": [0.0092, -0.0325], "area_A2": 92.56, "weight": 0.5, "values": {"electron_barrier_eV": 0.016, "hole_barrier_eV": 2.448, "work_function_of_slab_underside_eV": 3.86, "vacuum_level_change_on_adding_sheet_eV": 1.183, "rigid_work_of_separation_J_per_m2": 10.345, "spacing_between_outer_planes_A": 0.808}, "largest_force_eV_per_A": 0.035, "structure_from_learned_potential": {"cell_A": [[-1.828, 9.496, 0.0], [-9.138, -3.165, 0.0], [0.0, 0.0, 31.913]], "symbols": ["Sn", "S", "S", "Sn", "S", "S", "Sn", "S", "S", "Sn", "S", "S", "Sn", "S", "S", "Sn", "S", "S", "Sn", "S", "S", "Sn", "S", "S", "Ti", "Ti", "Ti", "Ti", "Ti", "Ti", "Ti", "Ti", "Ti", "Ti", "Ti", "Ti", "Ti", "Ti", "Ti", "Ti", "Ti", "Ti", "Ti", "Ti", "Ti", "Ti", "Ti", "Ti", "Ti", "Ti", "Ti", "Ti", "Ti", "Ti", "Ti", "Ti", "Ti", "Ti", "Ti", "Ti", "Ti", "Ti", "Ti", "Ti", "Ti", "Ti", "Ti", "Ti", "Ti", "Ti", "Ti", "Ti", "Ti", "Ti", "Ti", "Ti", "Ti", "Ti", "Ti", "Ti", "Ti", "Ti", "Ti", "Ti", "Ti", "Ti", "Ti", "Ti", "Ti", "Ti", "Ti", "Ti", "Ti", "Ti"], "positions_A": [[-8.392, 0.006, 23.191], [-8.241, 1.992, 24.817], [-5.517, 1.105, 18.259], [-10.146, 3.089, 23.516], [-10.1, 5.272, 24.839], [-7.417, 3.952, 18.07], [-4.567, 0.065, 22.964], [-4.664, 2.011, 24.665], [-2.478, 1.066, 19.641], [-6.52, 2.976, 23.178], [-6.482, 5.211, 24.435], [-4.755, 4.101, 19.681], [-8.418, 6.144, 23.044], [-8.217, 8.361, 24.313], [-6.57, 7.203, 20.386], [-0.827, -0.029, 23.218], [-0.934, 2.014, 24.758], [1.53, 0.599, 19.035], [-2.777, 3.15, 23.374], [-2.877, 5.209, 24.913], [-0.788, 4.835, 19.427], [-4.494, 6.165, 23.122], [-4.64, 8.384, 24.415], [-2.562, 7.473, 19.703], [-0.627, 0.134, 18.357], [-1.59, 2.776, 18.312], [-5.751, -1.177, 18.554], [-3.144, 5.279, 18.636], [-7.848, 1.527, 18.255], [-5.868, 5.924, 18.364], [-9.752, 3.994, 18.44], [-3.32, 7.523, 17.166], [-2.906, -1.223, 19.522], [-8.246, 6.068, 17.071], [-3.362, 0.638, 17.291], [-8.213, -0.969, 17.137], [-5.179, 3.248, 17.404], [-10.204, 1.828, 16.907], [-10.052, 5.2, 15.793], [-0.914, 1.13, 15.793], [-4.569, -1.583, 15.793], [-2.741, 3.392, 15.793], [-6.397, 0.678, 15.793], [-4.569, 5.653, 15.793], [-8.224, 2.939, 15.793], [-1.828, 5.879, 14.602], [-3.655, 8.14, 14.602], [-7.31, 5.427, 14.602], [-3.655, 0.904, 14.602], [-7.31, -1.809, 14.602], [-5.483, 3.166, 14.602], [-9.138, 0.452, 14.602], [-9.138, 4.07, 13.098], [0.0, 0.0, 13.098], [-5.483, 6.783, 13.098], [-1.828, 2.261, 13.098], [-5.483, -0.452, 13.098], [-3.655, 4.522, 13.098], [-7.31, 1.809, 13.098], [-10.052, 1.583, 12.048], [-2.741, 7.009, 12.048], [-6.397, 4.296, 12.048], [-2.741, -0.226, 12.048], [-8.224, 6.557, 12.048], [-4.569, 2.035, 12.048], [-8.224, -0.678, 12.048], [-8.224, 2.939, 10.483], [-10.052, 5.2, 10.483], [-4.569, 5.653, 10.483], [-0.914, 1.13, 10.483], [-4.569, -1.583, 10.483], [-2.741, 3.392, 10.483], [-6.397, 0.678, 10.483], [-9.138, 0.452, 9.463], [-1.828, 5.879, 9.463], [-5.483, 3.166, 9.463], [-3.655, 8.14, 9.463], [-7.31, 5.427, 9.463], [-3.655, 0.904, 9.463], [-7.31, -1.809, 9.463], [-7.31, 1.809, 7.953], [-9.138, 4.07, 7.953], [-3.655, 4.522, 7.953], [0.0, 0.0, 7.953], [-5.483, 6.783, 7.953], [-1.828, 2.261, 7.953], [-5.483, -0.452, 7.953], [-8.224, -0.678, 7.0], [-10.052, 1.583, 7.0], [-4.569, 2.035, 7.0], [-2.741, 7.009, 7.0], [-6.397, 4.296, 7.0], [-2.741, -0.226, 7.0], [-8.224, 6.557, 7.0]]}, "structure_after_dft": {"cell_A": [[-1.828, 9.496, 0.0], [-9.138, -3.165, 0.0], [0.0, 0.0, 31.913]], "symbols": ["Sn", "S", "S", "Sn", "S", "S", "Sn", "S", "S", "Sn", "S", "S", "Sn", "S", "S", "Sn", "S", "S", "Sn", "S", "S", "Sn", "S", "S", "Ti", "Ti", "Ti", "Ti", "Ti", "Ti", "Ti", "Ti", "Ti", "Ti", "Ti", "Ti", "Ti", "Ti", "Ti", "Ti", "Ti", "Ti", "Ti", "Ti", "Ti", "Ti", "Ti", "Ti", "Ti", "Ti", "Ti", "Ti", "Ti", "Ti", "Ti", "Ti", "Ti", "Ti", "Ti", "Ti", "Ti", "Ti", "Ti", "Ti", "Ti", "Ti", "Ti", "Ti", "Ti", "Ti", "Ti", "Ti", "Ti", "Ti", "Ti", "Ti", "Ti", "Ti", "Ti", "Ti", "Ti", "Ti", "Ti", "Ti", "Ti", "Ti", "Ti", "Ti", "Ti", "Ti", "Ti", "Ti", "Ti", "Ti"], "positions_A": [[-8.37, -0.204, 22.288], [-8.153, 1.873, 23.8], [-5.608, 1.065, 18.307], [-10.157, 3.084, 22.757], [-10.07, 5.131, 24.3], [-7.383, 4.155, 18.269], [-4.35, -0.276, 22.663], [-4.676, 2.01, 23.628], [-2.487, 1.02, 19.847], [-6.521, 2.867, 22.032], [-6.477, 4.97, 23.529], [-4.273, 4.128, 19.588], [-8.469, 5.99, 22.226], [-8.257, 8.178, 23.592], [-6.427, 6.84, 20.417], [-1.045, -0.291, 23.003], [-0.908, 1.986, 24.049], [1.626, 1.119, 19.154], [-2.652, 3.178, 22.512], [-2.795, 5.082, 24.278], [-0.836, 4.896, 19.498], [-4.458, 6.334, 22.832], [-4.726, 8.273, 24.552], [-2.568, 7.603, 19.504], [-0.524, 0.317, 18.622], [-2.203, 2.977, 18.719], [-5.311, -1.223, 18.695], [-2.951, 5.522, 18.127], [-7.74, 1.855, 18.696], [-5.684, 5.939, 18.34], [-9.742, 3.926, 18.405], [-3.857, 7.884, 17.338], [-2.717, -1.204, 20.464], [-8.285, 6.228, 17.23], [-3.402, 0.678, 17.505], [-8.212, -0.762, 17.227], [-5.175, 3.253, 17.498], [-9.873, 1.453, 17.045], [-10.052, 5.2, 15.86], [-0.914, 1.13, 15.86], [-4.569, -1.583, 15.86], [-2.741, 3.392, 15.86], [-6.397, 0.678, 15.86], [-4.569, 5.653, 15.86], [-8.224, 2.939, 15.86], [-1.828, 5.879, 14.748], [-3.655, 8.14, 14.748], [-7.31, 5.427, 14.748], [-3.655, 0.904, 14.748], [-7.31, -1.809, 14.748], [-5.483, 3.166, 14.748], [-9.138, 0.452, 14.748], [-9.138, 4.07, 13.188], [0.0, 0.0, 13.188], [-5.483, 6.783, 13.188], [-1.828, 2.261, 13.188], [-5.483, -0.452, 13.188], [-3.655, 4.522, 13.188], [-7.31, 1.809, 13.188], [-10.052, 1.583, 12.214], [-2.741, 7.009, 12.214], [-6.397, 4.296, 12.214], [-2.741, -0.226, 12.214], [-8.224, 6.557, 12.214], [-4.569, 2.035, 12.214], [-8.224, -0.678, 12.214], [-8.224, 2.939, 10.617], [-10.052, 5.2, 10.617], [-4.569, 5.653, 10.617], [-0.914, 1.13, 10.617], [-4.569, -1.583, 10.617], [-2.741, 3.392, 10.617], [-6.397, 0.678, 10.617], [-9.138, 0.452, 9.654], [-1.828, 5.879, 9.654], [-5.483, 3.166, 9.654], [-3.655, 8.14, 9.654], [-7.31, 5.427, 9.654], [-3.655, 0.904, 9.654], [-7.31, -1.809, 9.654], [-7.31, 1.809, 8.076], [-9.138, 4.07, 8.076], [-3.655, 4.522, 8.076], [0.0, 0.0, 8.076], [-5.483, 6.783, 8.076], [-1.828, 2.261, 8.076], [-5.483, -0.452, 8.076], [-8.224, -0.678, 7.184], [-10.052, 1.583, 7.184], [-4.569, 2.035, 7.184], [-2.741, 7.009, 7.184], [-6.397, 4.296, 7.184], [-2.741, -0.226, 7.184], [-8.224, 6.557, 7.184]]}}], "notes_on_the_results": {"notes": ["in the first cell, the contact's top atoms have rearranged, by up to 2.77 Å over the learned potential's relaxation and DFT's, while the slab's underside was held flat, so the barriers and the step in the vacuum level include any change that this makes in the contact", "in the first cell, the atoms of the sheet's lowest plane lie from −0.25 to 1.90 Å over the contact's top plane, and the barriers are means over places that differ by up to 0.36 eV", "in the second cell, the contact's top atoms have rearranged, by up to 2.77 Å over the learned potential's relaxation and DFT's, while the slab's underside was held flat, so the barriers and the step in the vacuum level include any change that this makes in the contact", "in the second cell, the atoms of the sheet's lowest plane lie from −0.25 to 1.90 Å over the contact's top plane, and the barriers are means over places that differ by up to 0.36 eV", "in the slab's own method the sheet's conduction edge lies at −0.21 eV from the Fermi level, so with 0.1 eV of smearing electrons enter that band and hold the Fermi level there; the electron barrier uses HSE06's edge with its spin–orbit shift, which lies at +0.23 eV from that one", "a bond in the sheet has changed by over 10%, so the barriers only say where the free sheet's edges would lie"]}, "run_times": ["starting structure from the learned potential PET-MAD, 2 runs (80 to 94 atoms): 80 to 85 s each on 16 vCPUs (AMD EPYC).", "r²SCAN+rVV10 relaxation in our DFT code, 3 runs (80 to 94 atoms): 900 to 4,105 s each on 16 vCPUs (AMD EPYC, Intel Xeon).", "r²SCAN+rVV10 single point in our DFT code, 2 runs (80 to 94 atoms): 122 to 171 s each on 60 vCPUs (Intel Xeon).", "r²SCAN+rVV10 single points on the whole and its two parts in our DFT code, 2 runs (80 to 94 atoms): 372 to 453 s each on 16 vCPUs (AMD EPYC, Intel Xeon)."]}